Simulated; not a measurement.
{"formula": "Co2HfNb4Se12", "space_group": "C2/m", "property": "electric field gradients and quadrupole couplings", "method": {"name": "r²SCAN+rVV10", "program": "dft", "known_error": "In our tests on 74 crystals, none a known magnet or with a U, 83 quadrupole couplings lay typically 10% from the measured ones, but small ones can be far off, and in four salts with nearly degenerate d orbitals Fe's Mössbauer splittings were mostly 1.6 to 3 times too large."}, "notes": ["The gradients are for atoms at rest. Vzz is the tensor's principal value of largest size. A coupling is the size of eQVzz/h, for the isotope's tabulated quadrupole moment Q (Stone, IAEA, INDC(NDS)-0833, 2021). A site's number counts its element's sites in the structure's order.", "Spin–orbit coupling is left out, which can move the gradients at and beside Hf. In our tests it moved some heavy elements' by next to nothing, and Bi's in Bi₂Se₃ by over half.", "The gradients are those of the magnetic state, whose order, uneven filling of the orbitals or slight distortion can give a site a gradient or an asymmetry that the structure's symmetry forbids. Where it makes a site's atoms differ, the largest is given. An NQR line leaves out the hyperfine field of that order, which would split it."], "caution": "The crystal's structure or ground state is in some doubt; see the notes after the results.", "structure": {"cell": {"a": 13.235, "b": 3.423, "c": 19.538, "beta": 109.8}, "sites": [["Co", "4i", 0.2303, 0, 0.286], ["Hf", "2a", 0, 0, 0], ["Nb", "4i", 0.2578, 0, 0.5928], ["Nb", "4i", 0.3767, 0, 0.8477], ["Se", "4i", 0.0363, 0, 0.8777], ["Se", "4i", 0.1288, 0, 0.4513], ["Se", "4i", 0.1864, 0, 0.7589], ["Se", "4i", 0.2019, 0, 0.0806], ["Se", "4i", 0.3772, 0, 0.3944], ["Se", "4i", 0.3989, 0, 0.718]], "relaxed_in": "r²SCAN+rVV10", "starting_structure": "a calculated one from the Open Quantum Materials Database"}, "values": {"sites": {"Co": {"Vzz_1e21_V_per_m2": -3.35, "asymmetry": 0.56, "isotope": "59Co", "quadrupole_coupling_size_MHz": 34.0, "highest_NQR_line_MHz": 7.05}, "Hf": {"Vzz_1e21_V_per_m2": 34.4, "asymmetry": 0.3, "isotope": "177Hf", "quadrupole_coupling_size_MHz": 2805, "highest_NQR_line_MHz": 596}, "Nb1": {"Vzz_1e21_V_per_m2": -4.8, "asymmetry": 0.65, "Vzz_axis": "along a", "isotope": "93Nb", "quadrupole_coupling_size_MHz": 37.1, "highest_NQR_line_MHz": 5.97}, "Nb2": {"Vzz_1e21_V_per_m2": -7.87, "asymmetry": 0.05, "Vzz_axis": "at 22° to its shortest bond (to Se)", "isotope": "93Nb", "quadrupole_coupling_size_MHz": 60.9, "highest_NQR_line_MHz": 10.1}, "Se1": {"Vzz_1e21_V_per_m2": -9.17, "asymmetry": 0.41}, "Se2": {"Vzz_1e21_V_per_m2": 6.64, "asymmetry": 0.64}, "Se3": {"Vzz_1e21_V_per_m2": -18.6, "asymmetry": 0.28}, "Se4": {"Vzz_1e21_V_per_m2": -11.2, "asymmetry": 0.69}, "Se5": {"Vzz_1e21_V_per_m2": 15.3, "asymmetry": 0.65}, "Se6": {"Vzz_1e21_V_per_m2": 10.3, "asymmetry": 0.7}}}, "ground_state": {"method": "r²SCAN+rVV10", "program": "dft", "energy_above_hull_meV_per_atom": 114, "magnetic_order": "ferromagnetic", "kind_of_order_is_decided_in_this_method": false}, "notes_on_the_results": {"notes": ["By Löwdin's projections, Nb1's d orbitals hold 4.08 electrons, and dxy + dx²−y² − (dxz + dyz)/2 − dz² is −0.04, with z along the axis of Vzz; Nb2's d orbitals hold 4.17 electrons, and dxy + dx²−y² − (dxz + dyz)/2 − dz² is −0.14, with z along the axis of Vzz. These counts move charge from anions to cations, so they compare only between sites with like neighbours, and to about 0.03 electron. A positive imbalance makes Vzz more positive, but uneven p orbitals, which aren't counted, often outweigh it.", "At Co, Hf, Se1, Se2, Se3, Se4, Se5 and Se6, a coarser mesh of k-points may change the gradient by up to a quarter, or by 0.04 × 10²¹ V/m² where it is small.", "The remaining notes are on the crystal's structure and ground state.", "The magnetic order is undecided, since a rougher run with opposed spins, which are slight within the atomic spheres, ended near or below parallel spins and wasn't followed up. DFT often gives a metal weak moments that the real one lacks, so this one's may not be real."]}, "run_times": {"this_property": ["r²SCAN+rVV10 single point with electric field gradients, 2 runs (19 atoms, spin-polarised): 4.7 min (216 k-points) and 6.5 min (480 k-points) on 16 vCPUs (Intel Xeon).", "r²SCAN+rVV10 single point (19 atoms, 216 k-points, spin-polarised): 4.2 min on 16 vCPUs (Intel Xeon).", "Together these used 4.1 vCPU-hours."]}}